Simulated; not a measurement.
{"formula": "KEuCu2Te4", "space_group": "P4mm", "property": "orbital make-up of the electronic states", "method": {"name": "r²SCAN+rVV10, with Löwdin's projections of the states", "program": "our DFT code", "known_error": "In our tests on 61 crystals, our DFT code and VASP agreed within 0.05 eV on a centre and 1 point on a share nine times in ten, but another choice of orbitals often changes a share by 10 to 60% of itself, and typically moves a centre by 0.1 eV, or by 0.3 for an early metal's d and 0.7 for a metal's p."}, "notes": ["Our DFT code projects the states on free atoms' orbitals, made orthogonal by Löwdin's method, and our own script averages over energy, so counts and shares are approximate.", "A shell's centre is the mean energy of the middle 80% of its filled states, over all its element's atoms, and its marks are the means around their 10% and 90% points. Its count includes its share of the bonds, so a formally empty shell has one too.", "Energies are from the Fermi level, and states are counted down to −12 eV, or −17 for K 3p, Eu 5d, Te 5s and Te 5p. A shell may have gaps between its marks, so its centre is a mean and needn't be a level. Weight in a distant band can pull a mark far out, and the centre too.", "Densities of states are of both spins, and are converged to about 5%, except beside narrow peaks and in dips. Those at the Fermi level are averaged over about 0.1 eV, so beside a steep edge they take in its tail.", "The empty d shell of K isn't projected on, though those of Ca, Sr and Ba are. So the other atoms' figures take in part of that weight, and can read up to about a fifth higher than they would beside one of those three.", "The rest of the states lies in shells that aren't named, such as most elements' outer s, or in no orbital, as between the atoms. Most metals' empty p shells aren't projected on, so their neighbours' counts and shares take in part of that weight.", "The d shell of Eu is wide enough to take in part of the neighbours' states, so its weight in the filled states and at the Fermi level can be too high.", "These states are calculated without spin–orbit coupling, which would split Eu 4f and Te 5p.", "The remaining notes are on the crystal's structure and ground state.", "r²SCAN puts Eu's filled 4f levels too high, which narrows the gap of a compound of divalent Eu or closes it, and its volume can be 5% too small."], "caution": "The crystal's structure or ground state is in some doubt; see the notes after the results.", "values": {"filled_shells": {"K 3p": {"electrons_per_atom": 6.0, "centre_eV": -14.56, "lower_mark_eV": -14.6, "upper_mark_eV": -14.5}, "Eu 5d": {"electrons_per_atom": 1.8, "centre_eV": null, "lower_mark_eV": null, "upper_mark_eV": -1.0}, "Eu 4f": {"electrons_per_atom": 6.8, "centre_eV": -0.3, "lower_mark_eV": -0.5, "upper_mark_eV": -0.2}, "Cu 3d": {"electrons_per_atom": 9.8, "centre_eV": -2.47, "lower_mark_eV": -3.7, "upper_mark_eV": -1.3}, "Te 5s": {"electrons_per_atom": 1.8, "centre_eV": -11.59, "lower_mark_eV": -12.8, "upper_mark_eV": -7.6}, "Te 5p": {"electrons_per_atom": 4.5, "centre_eV": -3.23, "lower_mark_eV": -5.4, "upper_mark_eV": -0.9}}, "states_at_the_fermi_level_per_eV_per_atom": 0.48, "mean_states_per_eV_per_atom_in_ranges_from_the_fermi_level": {"−1.5 to 0 eV": 1.12, "−0.3 to 0 eV": 1.62, "0 to 0.3 eV": 0.18, "0 to 1.5 eV": 0.13}, "shares_at_the_fermi_level_percent": {"Eu 4f": 58, "Te 5p": 31, "Cu 3d": 6, "Eu 5d": 2, "Te 5s": 1, "the rest": 2}, "states_at_the_fermi_level_per_eV_per_atom_of_its_element": {"Eu 5d": 0.068, "Eu 4f": 2.23, "Cu 3d": 0.13, "Te 5s": 0.014, "Te 5p": 0.3}}, "structure": {"cell": {"a": 4.396, "c": 11.1}, "sites": [["K", "1a", 0, 0, 0], ["Eu", "1b", 0.5, 0.5, 0.4905], ["Cu", "2c", 0.5, 0, 0.7301], ["Te", "1a", 0, 0, 0.5857], ["Te", "1b", 0.5, 0.5, 0.859], ["Te", "2c", 0.5, 0, 0.261]], "relaxed_in": "r²SCAN+rVV10", "starting_structure": "a calculated one from the Materials Project"}, "ground_state": {"method": "r²SCAN+rVV10", "program": "our DFT code", "energy_above_hull_meV_per_atom": 23, "magnetic_order": "ferromagnetic", "kind_of_order_is_decided_in_this_method": false}, "notes_on_the_results": {"notes": ["Part of Eu 5d lies far down, among the s bands, which pull its lower mark down to −11.8 eV, and can pull its centre too, which comes out at −4.20 eV, so neither is given as a value.", "Within 1.5 eV of the Fermi level the density of states, per eV and atom and averaged over about 0.1 eV, is highest (3.11) at −0.30 eV. It stays above half of that from −0.42 to −0.18 eV. Within 1.5 eV of the Fermi level it is lowest (0.097) at +0.70 eV.", "The remaining notes are on the crystal's structure and ground state.", "The magnetic order is undecided, since the lowest states are too close to rank with confidence.", "r²SCAN+rVV10 can choose the wrong magnetic order in a metal."]}, "run_times": {"this_property": ["Our DFT code, r²SCAN+rVV10 single point with density of states, 2 runs (8 atoms, 1,350-point k-mesh for the density of states, spin-polarised): 91 s (256 k-points) and 2.0 min (720 k-points) on 16 vCPUs (AMD EPYC)."]}}